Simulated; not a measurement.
{"material": "amorphous Si₉₂B₈ oxynitride with 89% N", "family": "silicate glasses and oxynitrides", "design": {"base": "Si", "second": "B", "second_percent": 8, "third": null, "third_percent": 0, "fourth": null, "fourth_percent": 0, "nitrogen": 89}, "nominal_atomic_percent": {"B": 3.4, "N": 51.23, "O": 6.33, "Si": 39.04}, "method": "One cell of this glass, which learned potentials quenched from the melt and DFT then relaxed. One cell's values scatter about the glass's. Springs kept the hot anions from pairing. So fast a quench leaves more disorder than a real glass has, and the composition may really crystallise or unmix. VASP then calculated the cells in r²SCAN+rVV10 at one k-point, without spin. A cell counts as relaxed if no force is over 0.15 eV/Å. A learned potential proposes how the ions follow a strain or a field, and directions in which it slides are pinned. That can leave one cell's modulus a fifth too high. The moduli are Voigt's averages, an upper bound. Neighbours are counted within 1.32 times the cation's usual distance to its three nearest anions, and their means are over the cations. The mean bond length averages each kind of bond's median. The formation energy is from the elements' crystals and molecules, whose runs had their own cutoff and k-meshes, with no correction. The electrons' responses are plain r²SCAN's. The spectrum is of independent electrons on a finer mesh, with the empty bands raised by HSE06's shift. Tauc's line is fitted where α is 30,000 to 200,000 per cm, and no gap is given where it ends well below the cells' lowest transitions. The index is at 633 nm, from ε∞ in a finite field, with that spectrum's dispersion.", "check_against_measurements": {"summary": "Against measurements on dense films and bulk glasses of oxides and oxynitrides, this method's mean error, and its root-mean-square error in a change, were: density 1% low and 5% (45 cases); Young's modulus 18% low and 21% (29 cases); index 1% high and 3% (34 cases); dielectric constant κ 3% low and 37% (76 cases); Tauc gap 13% low and 23% (31 cases, and 1 with no value). Over amorphous materials of all sorts, they were 1% high and 2% for 50 bond lengths, and 1% high and 13% for 53 coordination numbers. No formation energy or thermal conductivity was compared.", "properties": {"density": {"bar": "met", "least_change_taken_as_resolved": "12%"}, "Young's modulus": {"bar": "missed, with an error in a change of 21% (23% among films), against a bar of 11% and 64% for predicting no change", "least_change_taken_as_resolved": "26%"}, "refractive index": {"bar": "missed, with an error in a change of 4.1% among films, against a bar of 3.5% and 19% for predicting no change", "least_change_taken_as_resolved": "7%"}, "dielectric constant κ": {"bar": "missed, with an error in a change of 37% (45% among films), against a bar of 15% and 90% for predicting no change", "least_change_taken_as_resolved": "45%"}, "Tauc gap": {"bar": "missed, with an error in a change of 23%, against a bar of 9% and 39% for predicting no change", "least_change_taken_as_resolved": "26%"}, "mean bond length": {"bar": "missed, with an error in a change of 2.7% among films, against a bar of 2% and 22% for predicting no change", "least_change_taken_as_resolved": "4%"}, "mean coordination number": {"bar": "missed, with an error in a change of 13% (15% among films), against a bar of 10% and 69% for predicting no change", "least_change_taken_as_resolved": "17%"}}}, "caution": "Some of these results are doubtful; see the notes after them.", "atoms_in_the_cell": {"B": 4, "N": 52, "O": 6, "Si": 39}, "density_g_per_cm3": 2.906, "youngs_modulus_gpa": 221.493, "mean_coordination": 3.953, "mean_bond_length_angstrom": 1.716, "formation_energy_ev_per_atom": -1.189, "bulk_modulus_gpa": 144.494, "shear_modulus_gpa": 88.988, "failures": [], "structure_from_the_learned_potential": {"cubic_cell_side_angstrom": 10.395, "positions_angstrom": {"B": [[9.101, 5.283, 6.868], [4.493, 3.072, 0.893], [9.185, 0.558, 1.029], [1.063, 7.504, 9.791]], "N": [[2.612, 4.506, 4.107], [0.688, 0.628, 4.883], [5.298, 5.649, 2.96], [8.782, 8.125, 7.461], [2.521, 9.873, 2.118], [0.681, 2.56, 6.364], [2.494, 8.837, 4.699], [4.189, 6.865, 0.612], [6.603, 7.069, 7.174], [8.831, 5.415, 8.284], [10.073, 6.155, 6.307], [3.447, 2.024, 0.714], [1.64, 6.13, 9.573], [8.0, 4.332, 2.443], [5.224, 10.355, 1.233], [4.715, 0.911, 6.526], [9.936, 0.295, 7.718], [0.47, 3.602, 9.136], [6.231, 3.332, 4.31], [1.84, 4.995, 1.461], [8.865, 7.152, 1.81], [2.816, 2.403, 8.313], [4.78, 4.146, 10.363], [5.644, 2.691, 8.377], [1.903, 7.349, 7.016], [6.189, 0.594, 3.954], [3.816, 6.26, 5.423], [1.983, 10.35, 7.383], [8.309, 7.374, 4.573], [3.069, 7.019, 2.769], [10.235, 5.545, 3.384], [5.426, 2.979, 2.01], [1.443, 0.284, 10.148], [2.11, 4.747, 7.167], [8.852, 2.365, 4.316], [9.608, 9.704, 0.593], [6.517, 5.631, 9.462], [8.874, 1.707, 1.501], [4.263, 8.648, 6.828], [1.363, 7.892, 0.738], [0.482, 2.965, 3.085], [7.846, 3.081, 9.298], [7.338, 9.684, 6.148], [9.691, 4.848, 0.485], [7.603, 9.138, 2.232], [0.499, 8.295, 8.786], [0.061, 9.013, 3.032], [3.987, 0.154, 9.078], [4.974, 8.545, 3.072], [8.385, 4.654, 5.739], [7.295, 1.932, 6.427], [4.129, 6.34, 8.404]], "O": [[0.107, 8.693, 5.76], [7.422, 0.366, 8.599], [5.565, 8.521, 9.244], [7.905, 7.808, 9.82], [4.141, 3.516, 6.163], [3.862, 1.414, 3.338]], "Si": [[6.273, 3.906, 9.418], [3.737, 5.773, 3.803], [9.306, 5.891, 4.807], [0.928, 4.753, 10.393], [3.705, 10.174, 7.358], [0.148, 2.229, 4.653], [0.937, 9.482, 1.302], [6.324, 0.603, 5.727], [5.074, 9.805, 10.04], [7.175, 1.953, 8.147], [3.071, 7.773, 5.925], [0.154, 7.675, 7.069], [6.326, 4.242, 2.835], [3.081, 4.687, 5.801], [7.654, 7.988, 6.114], [9.084, 2.841, 2.689], [3.23, 8.732, 3.209], [4.824, 7.082, 2.168], [0.828, 9.389, 4.502], [8.866, 8.247, 3.156], [3.623, 0.767, 1.86], [2.461, 6.153, 8.051], [8.428, 9.875, 7.548], [6.13, 9.787, 2.685], [5.382, 2.061, 3.488], [2.467, 6.615, 1.128], [7.689, 6.703, 8.569], [0.743, 0.82, 6.575], [4.848, 5.78, 9.869], [8.412, 8.424, 0.792], [9.148, 5.527, 1.949], [1.43, 3.306, 7.729], [4.319, 2.425, 7.357], [9.189, 4.133, 9.369], [2.784, 1.307, 9.673], [5.143, 7.615, 7.832], [7.679, 3.145, 5.278], [1.232, 4.49, 3.06], [0.821, 9.968, 8.711]]}}, "structure_relaxed_by_dft": {"cubic_cell_side_angstrom": 10.39, "positions_angstrom": {"B": [[9.111, 5.277, 6.871], [4.487, 3.071, 0.895], [9.184, 0.57, 1.01], [1.058, 7.503, 9.788]], "N": [[2.624, 4.493, 4.1], [0.705, 0.63, 4.88], [5.302, 5.652, 2.954], [8.769, 8.12, 7.454], [2.521, 9.869, 2.112], [0.661, 2.555, 6.367], [2.492, 8.832, 4.693], [4.19, 6.868, 0.606], [6.592, 7.056, 7.16], [8.834, 5.417, 8.286], [10.077, 6.16, 6.311], [3.437, 2.03, 0.709], [1.661, 6.126, 9.579], [8.007, 4.332, 2.46], [5.223, 10.365, 1.231], [4.71, 0.92, 6.53], [9.917, 0.287, 7.714], [0.476, 3.603, 9.132], [6.233, 3.328, 4.309], [1.855, 4.975, 1.456], [8.872, 7.146, 1.807], [2.814, 2.41, 8.304], [4.793, 4.151, 10.369], [5.636, 2.686, 8.393], [1.904, 7.356, 7.02], [6.183, 0.596, 3.958], [3.808, 6.264, 5.416], [1.974, 10.35, 7.393], [8.305, 7.359, 4.574], [3.073, 7.012, 2.763], [10.258, 5.555, 3.384], [5.424, 2.977, 2.009], [1.432, 0.291, 10.149], [2.092, 4.752, 7.148], [8.832, 2.327, 4.312], [9.597, 9.704, 0.593], [6.521, 5.636, 9.453], [8.86, 1.728, 1.462], [4.262, 8.653, 6.819], [1.36, 7.886, 0.736], [0.468, 2.965, 3.089], [7.847, 3.082, 9.289], [7.323, 9.675, 6.15], [9.697, 4.844, 0.494], [7.586, 9.119, 2.227], [0.486, 8.285, 8.784], [0.058, 9.019, 3.03], [3.975, 0.149, 9.076], [4.973, 8.551, 3.073], [8.409, 4.632, 5.737], [7.295, 1.924, 6.44], [4.129, 6.331, 8.39]], "O": [[0.102, 8.702, 5.755], [7.399, 0.352, 8.609], [5.554, 8.507, 9.226], [7.885, 7.814, 9.817], [4.153, 3.532, 6.171], [3.858, 1.419, 3.337]], "Si": [[6.278, 3.91, 9.418], [3.744, 5.765, 3.798], [9.315, 5.881, 4.811], [0.937, 4.744, 0.001], [3.697, 10.174, 7.36], [0.136, 2.218, 4.651], [0.93, 9.472, 1.31], [6.312, 0.604, 5.73], [5.075, 9.799, 10.032], [7.165, 1.946, 8.157], [3.07, 7.775, 5.921], [0.153, 7.682, 7.063], [6.326, 4.24, 2.833], [3.083, 4.691, 5.798], [7.639, 7.976, 6.105], [9.068, 2.826, 2.686], [3.228, 8.73, 3.203], [4.822, 7.086, 2.165], [0.833, 9.386, 4.497], [8.863, 8.237, 3.161], [3.62, 0.77, 1.855], [2.463, 6.149, 8.042], [8.408, 9.865, 7.549], [6.125, 9.791, 2.681], [5.382, 2.063, 3.487], [2.471, 6.605, 1.105], [7.689, 6.708, 8.555], [0.738, 0.812, 6.574], [4.848, 5.783, 9.859], [8.41, 8.419, 0.793], [9.157, 5.525, 1.958], [1.428, 3.308, 7.72], [4.32, 2.433, 7.362], [9.189, 4.136, 9.376], [2.776, 1.312, 9.663], [5.137, 7.608, 7.817], [7.678, 3.132, 5.278], [1.245, 4.476, 3.052], [0.802, 9.961, 8.72]]}}, "notes_on_the_results": {"known_limit": "Over the 6 cells of amorphous Si₉₂B₈ oxynitride with 89% N, 2 of the 20 B atoms have only two neighbours. The learned potential's fast quench often leaves such atoms, so boron's coordination here, and the properties that depend on it, needn't be a real glass's."}, "run_times": ["melt and quench on the learned potential PET-MAD-S 1.6 (with VASP's single points, to correct its pressure), 6 runs (97 to 101 atoms): 5,475 to 8,568 s each on 4 vCPUs (AMD EPYC).", "r²SCAN+rVV10 relaxation in VASP, 6 runs (97 to 101 atoms): 174 to 308 s each on 16 vCPUs (AMD EPYC, Intel Xeon).", "r²SCAN response to a field in VASP, 4 runs (97 to 101 atoms): 347 to 1,244 s each on 16 vCPUs (AMD EPYC, Intel Xeon).", "r²SCAN+rVV10 force constants in VASP, 4 runs (97 to 101 atoms): 292 to 505 s each on 16 vCPUs (AMD EPYC, Intel Xeon).", "r²SCAN+rVV10 elastic constants in VASP, 6 runs (97 to 101 atoms): 478 to 1,471 s each on 16 vCPUs (AMD EPYC, Intel Xeon).", "HSE06 levels in VASP, 4 runs (97 to 101 atoms): 94 to 135 s each on 16 vCPUs (AMD EPYC, Intel Xeon).", "r²SCAN optical spectrum in VASP, 4 runs (97 to 101 atoms): 189 to 617 s each on 16 vCPUs (AMD EPYC)."]}